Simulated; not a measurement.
{"formula": "EuZn2P2", "space_group": "P-3m1", "property": "relaxed structure and ground state", "method": {"name": "rVV10", "program": "VASP 6.6.1", "in_general": "The crystal is relaxed with density functional theory in VASP, a plane-wave PAW code, using rVV10, a nonlocal van der Waals functional, with spin. DFT starts from a learned potential's guess (PET-MAD or PET-OMat) where that lies near the starting structure, and from the starting structure too where the guess goes far. A few collinear magnetic orders are tried wherever a moment survives, and the relaxation keeps the starting symmetry unless such an order lowers it. All this is at 0 K, for perfectly ordered crystals, without zero-point energy, spin–orbit coupling or a Hubbard U. VASP gives the energies, forces and stresses, and our own optimiser moves the atoms and the cell, with the stress corrected for the finite cutoff."}, "caution": "Some of these results are doubtful; see the notes after them.", "structure": {"cell": {"a": 4.113, "c": 6.87}, "sites": [["Eu", "1a", 0, 0, 0], ["Zn", "2d", "1/3", "2/3", 0.3633], ["P", "2d", "1/3", "2/3", 0.7342]], "relaxed_in": "rVV10", "starting_structure": "a calculated one from the Materials Project", "before_relaxation": {"space_group": "P-3m1", "cell": {"a": 4.064, "c": 6.911}, "sites": [["Eu", "1a", 0, 0, 0], ["Zn", "2d", "1/3", "2/3", 0.3659], ["P", "2d", "1/3", "2/3", 0.7298]]}}, "values": {"volume_Å3_per_atom": 20.13, "density_g_per_cm3": 5.69, "formation_energy_eV_per_atom": -0.733, "band_gap_eV": 0.0, "magnetic_order": "ferromagnetic", "net_spin_moment_μB_per_formula_unit": 6.98, "largest_atomic_spin_moment_μB": 6.7}, "notes_on_the_results": {"notes": ["Relaxed EuZn₂P₂: space group P-3m1, 5 atoms in the primitive cell, 20.13 Å³ per atom, 5.69 g/cm³", "Neighbours: Eu has 6 P at 3.00 Å and 6 Zn at 3.44 Å [EuP₆ octahedron, angles 87 to 93°]. Zn has 4 P (3 at 2.47 and 1 at 2.55 Å), 3 Zn at 3.03 Å and 3 Eu at 3.44 Å [ZnP₄ tetrahedron, angles 106 to 113°]. P has 4 Zn (3 at 2.47 and 1 at 2.55 Å) and 3 Eu at 3.00 Å.", "Formation energy: −0.733 eV per atom, from bcc Eu (space group Im-3m, antiferromagnetic in rVV10), hcp Zn (space group P6_3/mmc) and black P (space group Cmce; measured enthalpies usually start from red P or else from white P, which lies higher).", "Magnetism: undecided, since the lowest states are too close to rank with confidence. One has opposed spins and no net moment, and the results here are for another, which is ferromagnetic, with a net moment of 6.98 μB per formula unit (μ₀M = 0.808 T). The moments within atomic spheres, whose radii are about 0.4 of each atom's shortest bond and so grow with it, are Eu 6.70 μB.", "This is the lowest state found from seven collinear starts. On the structure relaxed from parallel spins, rougher runs with fewer k-points give the states these energies in meV per Eu, by the share of Eu–Eu pairs that are opposed: parallel, 0; none at 4.11 Å, all at 6.87 Å and none at 7.12 Å, +5.7; 1/3 at 4.11 Å, none at 6.87 Å and 2/3 at 7.12 Å, +21; 2/3 at 4.11 Å, all at 6.87 Å and 2/3 at 7.12 Å, +29. With the full k-points, and relaxed only where that promised a gain, the best other state lies 5.4 meV per Eu higher. The list leaves out further states, from +29 up.", "Band gap (rVV10): none, as the valence and conduction bands overlap, by at least 0.35 eV. The density of states at the Fermi level, averaged over about 0.1 eV, is 0.26 per eV per atom. Its spin polarisation is 87%, in favour of the majority spin. It isn't a half-metal: the minority spin has a gap of 0.75 eV, but the Fermi level lies 0.11 eV above it. But rVV10 puts europium's filled 4f states too high, which often closes a gap, and makes what is said of the two spins unreliable. The electrons here nearly fill whole bands, so the real crystal may well be a semiconductor."], "on_the_method": {"caveats": ["The density of states at the Fermi level, averaged over about 0.1 eV, is 0.26 per eV per atom. Its spin polarisation is 87%, in favour of the majority spin. It isn't a half-metal: the minority spin has a gap of 0.75 eV, but the Fermi level lies 0.11 eV above it. But rVV10 puts europium's filled 4f states too high, which often closes a gap, and makes what is said of the two spins unreliable."]}}, "run_times": {"this_calculation": ["VASP, rVV10 single point, 7 runs (spin-polarised): from 22 s (5 atoms, 75 k-points, light settings) to 3.5 min (5 atoms, 576 k-points) on 16 vCPUs, summing to 14 min.", "VASP, rVV10 single point, 3 runs (20 atoms, 72 k-points, spin-polarised, light settings): 4.2 to 5.2 min each on 32 vCPUs, summing to 14 min.", "The learned potential PET-OMat, finite-difference Hessian to precondition DFT's relaxation (5 atoms): 11 s on 4 vCPUs (AMD EPYC).", "VASP, rVV10 relaxation (5 atoms, 243 k-points, spin-polarised, 3 steps): 2.5 min on 16 vCPUs (AMD EPYC).", "VASP, rVV10 single point with band energies (5 atoms, 576 k-points, bands at 622 k-points, spin-polarised): 6.8 min on 16 vCPUs (Intel Xeon).", "Together these used 14 vCPU-hours."]}}